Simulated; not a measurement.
{"formula": "Fr3PuO4(OH)2·3H2O", "space_group": "C2/c", "property": "orbital make-up of the electronic states", "method": {"name": "r²SCAN+U (U = 1 eV on Pu), with Löwdin's projections of the states", "program": "dft", "known_error": "We haven't tested it with a U on an f shell, and without a U another choice of orbitals often changes a share by 10 to 60% of itself, and typically moves a centre by 0.1 eV, or by 0.3 for an early metal's d and 0.7 for a metal's p."}, "notes": ["The DFT code projects the states on free atoms' orbitals, made orthogonal by Löwdin's method, and our own script averages over energy, so counts and shares are approximate.", "A shell's centre is the mean energy of the middle 80% of its filled states, over all its element's atoms, and its marks are the means around their 10% and 90% points. Its count includes its share of the bonds, so a formally empty shell has one too.", "What a shell has below the lowest energy that is counted, as in the 2s bands of N, O and F, is left out, so its count can be short.", "Energies are from the valence-band top, and states are counted down to −12 eV. A shell may have gaps between its marks, so its centre is a mean and needn't be a level. Weight in a distant band can pull a mark far out, and the centre too.", "The U lowers the filled states of the shell that it acts on and raises the empty ones, so these figures depend on its size.", "In reality the 5f states of Pu are much changed by spin–orbit coupling and by correlation, which are left out, so their figures are only a rough guide.", "The shares of the highest filled and the lowest empty state are means over any states that are degenerate with them. Those within 0.3 eV can differ, since a flatter band nearby can outweigh that state.", "The rest of the states lies in shells that aren't named, such as most elements' outer s, or in no orbital, as between the atoms. Most metals' empty p shells aren't projected on, so their neighbours' counts and shares take in part of that weight.", "The d shell of Pu is wide enough to take in part of the neighbours' states, so its weight in the filled states can be too high.", "The remaining notes are on the crystal's structure and ground state.", "Nearly all the compounds of Fr from which the hull is built are copies of like elements' compounds, so a missing competing phase is likelier than usual.", "With spin–orbit coupling a gap in r²SCAN+U is usually too narrow, so it needn't be nearer the real one than the gap without.", "r²SCAN+U can choose the wrong magnetic order, or give one to a crystal that really has none."], "caution": "The crystal's structure or ground state is in some doubt; see the notes after the results.", "values": {"filled_shells": {"Pu 6d": {"electrons_per_atom": 1.7, "centre_eV": -3.07, "lower_mark_eV": -5.6, "upper_mark_eV": -2.1}, "Pu 5f": {"electrons_per_atom": 4.8, "centre_eV": -1.38, "lower_mark_eV": -2.7, "upper_mark_eV": -0.2}, "O 2p": {"electrons_per_atom": 4.8, "centre_eV": -2.51, "lower_mark_eV": -6.4, "upper_mark_eV": -0.6}, "H 1s": {"electrons_per_atom": 0.4, "centre_eV": -6.59, "lower_mark_eV": -7.8, "upper_mark_eV": -3.8}}, "shares_within_0.3_eV_of_the_valence_band_top_percent": {"O 2p": 75, "Pu 5f": 18, "the rest": 7}, "shares_within_0.3_eV_of_the_conduction_band_bottom_percent": {"Pu 5f": 76, "O 2p": 20, "the rest": 4}, "shares_of_the_highest_filled_state_percent": {"O 2p": 63, "Pu 5f": 27, "the rest": 10}, "shares_of_the_lowest_empty_state_percent": {"Pu 5f": 77, "O 2p": 18, "the rest": 4}, "other_spins_edge_below_the_valence_band_top_eV": 0.18, "other_spins_edge_above_the_conduction_band_bottom_eV": 0.09, "top_and_bottom_have_opposite_spins": true}, "structure": {"cell": {"a": 12.717, "b": 11.717, "c": 8.121, "beta": 92.42}, "sites": [["Fr", "4e", 0, 0.0647, 0.25], ["Fr", "8f", 0.1983, 0.4102, 0.4529], ["Pu", "4c", 0.25, 0.25, 0], ["O", "4e", 0, 0.5246, 0.25], ["O", "8f", 0.0699, 0.1854, 0.5861], ["O", "8f", 0.0795, 0.3403, 0.9911], ["O", "8f", 0.1874, 0.1268, 0.8852], ["O", "8f", 0.2228, 0.1819, 0.2001], ["H", "8f", 0.0125, 0.2424, 0.5674], ["H", "8f", 0.0305, 0.4234, 0.8367], ["H", "8f", 0.0609, 0.3804, 0.0896], ["H", "8f", 0.0958, 0.19, 0.7003]], "relaxed_in": "r²SCAN+U (U = 1 eV on Pu)", "starting_structure": "a guess, made by putting other elements into another crystal's structure, with its cell estimated from like compounds, by learned potentials and a fit to DFT's volumes"}, "ground_state": {"method": "r²SCAN+U", "program": "dft", "energy_above_hull_meV_per_atom": 0, "magnetic_order": "ferromagnetic", "kind_of_order_is_decided_in_this_method": false}, "notes_on_the_results": {"notes": ["The remaining notes are on the crystal's structure and ground state.", "The ground state's moments on plutonium are the spins alone, without the orbital moments that spin–orbit coupling brings. The real moments on plutonium, and their order, may be quite different, or they may vanish.", "The magnetic order is undecided, since the lowest states are too close to rank with confidence. The spins lie 7.1 Å or more apart and hardly couple, so they would be paramagnetic at all but the lowest temperatures.", "The electrons with a U may settle in several states, and this is the lowest that a search found in this cell.", "The ground state's band edges weren't searched for again with spin–orbit coupling, so its gap with that may be too wide."]}, "run_times": {"this_property": ["r²SCAN+U single point with density of states (42 atoms, 3×3×3 k-mesh, 7×7×7 k-mesh for the density of states, spin-polarised): 9.7 min on 16 vCPUs (Intel Xeon)."]}}